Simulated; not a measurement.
{"fragment": "CH3CH2CHC", "formula": "C4H6", "face": "Ni₂Al₃(10-11)", "about": "Part of a network of reactions for the thermal atomic layer deposition of Ni2Al3 on itself. The slab was cut from the crystal at rev-vdW-DF2's lattice (a = 4.023, c = 4.895 Å), and is 8.5 Å thick, with its lowest 56% of atoms held and Al outermost. In rev-vdW-DF2 it had the lowest surface energy of 27 endings of 9 low-index faces that aren't polar, each in its smallest cell, at chemical potentials midway between those of the film's equilibria with its two neighbouring solids. In rev-vdW-DF2's tests of this slab with Cl, CO and an adatom, a finer k-mesh than the energies' moved an energy of adsorption by up to 0.01 eV (0.9%), a wider cell (where the site was the same) by 0.01 eV (0.9%), and more held layers by 0.04 eV (2.9%), where the percentages are of those energies' mean size.", "method": "Plane-wave PAW DFT. rev-vdW-DF2 made the structures and vibrations, from starts that learned potentials proposed, and r²SCAN+rVV10, optB88-vdW and RPBE are single points on those structures. optB88-vdW is close kin to rev-vdW-DF2, so their agreement shows little, and RPBE has no dispersion, so it binds large fragments too weakly. A star marks what is adsorbed. Each fragment is alone in its cell on a clean face, where a film that grows is crowded and rough. Energies are electronic, with no zero-point energy unless they say so. The slab is Al60Ni30, with its lowest 50 atoms held, in a cell of 1.21 nm² by 27.5 Å, with a dipole correction. Its k-mesh is 2×2 shifted for structures and 3×3 for energies, which are extrapolated from a Gaussian smearing of 0.2 eV. Each energy had a search for lower electronic states. rev-vdW-DF2's also tested for a magnet, and the other methods have spin only where it found one. Free molecules and solids were relaxed in rev-vdW-DF2 too, in cells and meshes of their own, and each method has one cutoff for them and the slab. Atoms count as bonded within 1.22 times the sum of their covalent radii plus 0.1 Å, and hollows of different stacking aren't told apart. Wavenumbers are with the slab held still, so by the reduced mass the stretch of a bond to one of its atoms is too low, by up to about half where that atom is much the lighter.", "search": "The learned potential PET-MAD relaxed 112 starts, which were made by docking it at random sites. It then tried 64 changes to the lowest. Another learned potential relaxed 144 more starts. DFT relaxed 3 of the proposed structures.", "known_errors": ["Against 9 binding energies of H, O and small molecules on Ru, Rh and Ir, derived from measurements, the mean absolute error was 0.33 eV (29% of the mean size) in rev-vdW-DF2, 0.49 (43%) in r²SCAN+rVV10, 0.33 (29%) in optB88-vdW and 0.29 (25%) in RPBE. In rev-vdW-DF2, all of them were too strong. RPBE's error is mostly that of NH₃ and two alkanes, which it binds too weakly or not at all. In rev-vdW-DF2, 7 differences between them of over 0.2 eV (0.61 on average) were 25% off, and 100% had the right sign. So rev-vdW-DF2 missed our pass mark (0.2 eV and 25%, with differences under 50% off and 85% right in sign). Trends between faces are barely tested. No measured case had a halogen, a precursor or a large ligand, or was on Mo or a compound.", "A random 75 early fragments were searched again, about three times as hard and from another seed. In rev-vdW-DF2 that found a state over 0.1 eV lower (3% of a mean formation energy) in 6 of them, by at most 0.8 eV. The larger ones among them had had about 50 to 65 starts on PET-MAD, where later ones have 112."], "formation_energy_eV": {"reaction": "4 CH4(g) → CH3CH2CHC* + 5 H2(g)", "rev-vdW-DF2": 2.73, "r²SCAN+rVV10": 3.07, "optB88-vdW": 2.64, "RPBE": 3.81, "range": "1.17 eV, 38% of their mean size (0.43 eV without RPBE)", "signs": "agree"}, "in_rev-vdW-DF2": {"bonded": "C to 4 Al; C to 1 Al", "bonds_to_the_slab_Å": {"C1–Al(s)": [2.01, 2.06, 2.07, 2.22], "C2–Al(s)": [2.05]}, "own_bonds_Å": {"C1–C2": 1.51, "C2–C4": 1.52, "C4–C7": 1.53}, "bader_charge_e": -2.64, "bader_charges_e": {"C1": -2.1, "C2": -0.5, "C4": 0.06, "C7": 0.03}, "work_function_eV": {"clean": 3.87, "with_it": 3.9}, "largest_move_of_a_slab_atom_Å": 0.43, "poses_and_their_eV_above_it_on_the_structures_mesh": [["C to 4 Al; C to 1 Al", 0.0], ["C to 4 Al; C to 1 Al", 0.02], ["C to 4 Al; C to 1 Al", 0.08]], "structure_Å": "C1 0.00 0.00 0.90; C2 0.53 0.90 1.99; H3 -0.24 1.50 2.51; C4 1.54 0.35 2.98; H5 1.04 -0.40 3.63; H6 2.32 -0.22 2.43; C7 2.20 1.42 3.84; H8 1.45 2.01 4.39; H9 2.77 2.13 3.21; H10 2.89 0.99 4.57; Al(s) -1.51 0.97 -0.11; Al(s) 1.58 -0.88 -0.11; Al(s) 1.10 1.82 0.25; Al(s) -0.96 -1.61 0.17"}, "run_times": ["a search for a fragment's poses with the learned potential PET-MAD (100 atoms): 1,226 s on 16 vCPUs (Intel Xeon).", "relaxations with a learned potential, and not DFT (100 atoms): 29 s on one shared H100.", "rev-vdW-DF2 relaxation of a slab, 4 runs (90 to 100 atoms): 31 to 259 s each on 16 vCPUs (AMD EPYC, Intel Xeon).", "rev-vdW-DF2 single point on a slab, with a search for lower electronic states, 3 runs (90 to 100 atoms): 22 to 587 s each on 16 vCPUs (AMD EPYC, Intel Xeon).", "r²SCAN+rVV10 single point on a slab, with a search for lower electronic states, 2 runs (90 to 100 atoms): 187 to 209 s each on 16 vCPUs (Intel Xeon).", "optB88-vdW single point on a slab, with a search for lower electronic states, 2 runs (90 to 100 atoms): 59 to 123 s each on 16 vCPUs (AMD EPYC, Intel Xeon).", "RPBE single point on a slab, with a search for lower electronic states, 2 runs (90 to 100 atoms): 89 to 205 s each on 16 vCPUs (AMD EPYC, Intel Xeon).", "rev-vdW-DF2 force constants of an adsorbate by finite differences in the DFT code, 2 runs (100 atoms): 508 to 707 s each on 16 vCPUs (AMD EPYC)."]}